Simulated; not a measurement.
{"formula": "ZrTiGa", "space_group": "P4/nmm", "property": "a calculation that gave no result", "of": {"calculation": "magnetocrystalline anisotropy", "settings": {"functional": "r2SCAN", "self-consistent": false}}, "method": {"name": "magnetocrystalline anisotropy, for the crystal as relaxed in r²SCAN", "program": "dft"}, "notes": ["The remaining notes are on the crystal's structure and ground state.", "r²SCAN can give a metal moments that are too large, or that the real one lacks, and can choose the wrong order."], "caution": "The crystal's structure or ground state is in some doubt; see the notes after the results.", "structure": {"origin_choice": 2, "cell": {"a": 3.877, "c": 7.467}, "sites": [["Zr", "2c", 0.25, 0.25, 0.3528], ["Ti", "2a", 0.75, 0.25, 0], ["Ga", "2c", 0.25, 0.25, 0.7364]], "relaxed_in": "r²SCAN", "starting_structure": "a calculated one from the Alexandria database"}, "ground_state": {"method": "r²SCAN", "program": "dft", "energy_above_hull_meV_per_atom": 0, "magnetic_order": "ferromagnetic", "kind_of_order_is_decided_in_this_method": false}, "notes_on_the_results": {"notes": ["The anisotropy is not settled, since the spins' response to spin–orbit coupling could not be solved.", "The remaining notes are on the crystal's structure and ground state.", "The magnetic order is undecided, since the lowest states are too close to rank with confidence."]}, "run_times": {"this_calculation": ["r²SCAN single point with force-theorem magnetic anisotropy, stopped by an error (6 atoms, 432 k-points, spin-polarised): 20 s on 16 vCPUs (AMD EPYC)."]}}